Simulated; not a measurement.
{"formula": "Eu3Ir2H12", "space_group": "P-3m1", "property": "relaxed structure and formation energy", "method": {"name": "r²SCAN", "program": "dft", "known_error": "On compounds other than oxides and halides in our tests, it missed measured formation enthalpies by 0.06 eV per atom and volumes by 1.6% on average. Its competing phases and elements may have used any of our builds. Put on one zero, their energies agreed within 0.13 meV per atom in nine of ten, but about one magnetic run in fifty ended in another state."}, "notes": ["A learned potential took the relaxation's first steps, and DFT finished it. No distortion of lower symmetry was looked for, except any that an order of spins or orbitals brings, so the crystal may be unstable against one.", "The values with spin–orbit coupling rest on a further run, with no atom moved and the spins started along c. All the others leave it out.", "The hull is built from a list of measured and predicted phases of these elements, in the same method. Most of those were relaxed by a learned potential and then loosely by DFT, which in a few left the potential's cell as it was.", "In our tests the cohesive energies of 22 transition metals missed by 0.4 eV per atom on average, and a compound carries its elements' errors in proportion.", "The formation energy leaves out zero-point energy, which matters with so much hydrogen.", "A label such as Eu1 counts that element's sites, in the structure's order.", "The formation energy is relative to distorted bcc Eu (antiferromagnetic in r²SCAN), fcc Ir and H₂ molecules.", "Our list of phases has no other structure of this formula, so none was compared.", "r²SCAN can make the volume of a compound of divalent Eu 5% too small.", "Its two gaps alone don't show whether spin–orbit coupling has inverted the bands.", "With spin–orbit coupling a gap in r²SCAN is usually too narrow, unless the bands are inverted, so it needn't be nearer the real one than the gap without.", "r²SCAN can choose the wrong magnetic order, or give one to a crystal that really has none."], "structure": {"cell": {"a": 5.1, "c": 8.442}, "sites": [["Eu", "1a", 0, 0, 0], ["Eu", "2d", "1/3", "2/3", 0.3625], ["Ir", "2d", "1/3", "2/3", 0.7522], ["H", "6i", 0.1771, 0.8229, 0.6387], ["H", "6i", 0.4848, 0.5152, 0.8696]], "relaxed_in": "r²SCAN", "before_relaxation": {"source": "a guess, made by putting other elements into another crystal's structure, and relaxing or resizing it with learned potentials", "space_group": "P-3m1", "cell": {"a": 5.131, "c": 8.428}, "sites": [["Eu", "1a", 0, 0, 0], ["Eu", "2d", "1/3", "2/3", 0.3611], ["Ir", "2d", "1/3", "2/3", 0.7506], ["H", "6i", 0.1776, 0.8224, 0.6362], ["H", "6i", 0.4848, 0.5152, 0.8688]]}}, "values": {"formation_energy_eV_per_atom": -0.655, "energy_above_hull_meV_per_atom": 0, "cohesive_energy_eV_per_atom": 3.53, "band_gap_eV": 0.24, "gap_is_direct": true, "least_direct_gap_eV": 0.24, "density_g_per_cm3": 7.44, "volume_Å3_per_atom": 11.18, "magnetic_order": "ferromagnetic", "kind_of_order_is_decided_in_this_method": true, "net_moment_μB_per_formula_unit": 21.0, "formation_energy_with_spin_orbit_eV_per_atom": -0.654, "band_gap_with_spin_orbit_eV": 0.06, "dimensions_of_bonding": 3, "is_polar": false, "nearest_neighbours_Å": {"Ir–H": 1.66, "Eu–H": 2.53}, "neighbours": {"Eu1": "12 H at 2.78 Å", "Eu2": "12 H (3 at 2.53, 6 at 2.55 and 3 at 2.71 Å), 4 Ir (3 at 3.10 and 1 at 3.29 Å) and 3 Eu at 3.75 Å [EuH₁₂ cuboctahedron]", "Ir": "6 H (3 at 1.66 and 3 at 1.68 Å) and 4 Eu (3 at 3.10 and 1 at 3.29 Å) [IrH₆ octahedron]", "H1": "1 Ir at 1.68 Å and 3 Eu (2 at 2.55 and 1 at 2.71 Å)", "H2": "1 Ir at 1.66 Å and 3 Eu (1 at 2.53 and 2 at 2.78 Å)"}, "lowest_mixture_of_other_formulas": [{"formula": "Eu2IrH6", "space_group": "Fm-3m", "share_of_atoms": 0.794, "formation_energy_eV_per_atom": -0.664, "structure_is_from": "the Materials Project"}, {"formula": "H2", "share_of_atoms": 0.176}, {"formula": "Ir", "share_of_atoms": 0.029}], "energy_above_that_mixture_meV_per_atom": -128}, "notes_on_the_results": {"notes": ["Through its 12 H, Eu1 shares edges with 12 Eu and 6 Ir. Through its 12 H, Eu2 shares faces with 3 Eu and 4 Ir, edges with 3 Eu, and corners with 6 Eu. Through its 6 H, Ir shares faces with 4 Eu, and edges with 3 Eu.", "The relaxed crystal is itself among the listed phases, one built by analogy with a form of Ba₃Ir₂H₁₂.", "The band gap is direct, at K. Both edges of the gap belong to the majority spin. The valence bands are as high at a point near k = (0.26, 0.26, 0), to within 0.01 eV. r²SCAN puts europium's filled 4f states too high, so the real gap may be much wider than r²SCAN's. Here k is in the reciprocal axes of the conventional cell."]}, "run_times": {"relaxation_and_ground_state": ["The learned potential PET-OMat, first guess at the structure, which DFT may not use (17 atoms): 8 s on 4 vCPUs (AMD EPYC).", "r²SCAN single point, 8 runs (spin-polarised): from 8 s (17 atoms, 75 k-points, light settings) to 16 s (17 atoms, 75 k-points) on 4 vCPUs, summing to 93 s.", "r²SCAN single point, 10 runs (spin-polarised): from 6 s (17 atoms, 243 k-points) to 84 s (68 atoms, 128 k-points) on 16 vCPUs (AMD EPYC), summing to 3.4 min.", "r²SCAN relaxation (17 atoms, 144 k-points, spin-polarised, 6 steps): 12 s on 16 vCPUs (AMD EPYC).", "r²SCAN single point with band energies, 2 runs (17 atoms, 8×8×8 k-mesh, spin-polarised): 13 s (bands at 17 k-points) and 17 s (bands at 101 k-points) on 16 vCPUs (AMD EPYC).", "r²SCAN single point with band energies (17 atoms, 75 k-points, bands at 16 k-points, spin-polarised): 21 s on 4 vCPUs (Intel Xeon).", "r²SCAN+SOC single point with band energies, 2 runs (17 atoms, 75 k-points): 10 s (with a search for the band edges over many further k-points) and 13 s (bands at 16 k-points) on 16 vCPUs.", "Together these used 80 vCPU-minutes."]}}